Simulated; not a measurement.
{"formula": "TiZn2", "space_group": "P6_3/mmc", "property": "phonon-limited electrical resistivity", "method": {"name": "Harmonic phonons and their coupling to each spin's electrons by linear response in PBEsol, without spin–orbit coupling, and then the Boltzmann equation with the spins held in the ground state's order, whose result our own script scales to the converged plasma energies", "program": "dft", "known_error": "It leaves out magnons and disorder of the spins, and in our tests it gave 0.24 to 0.79 times the measured resistivities of seven magnets that are ordered at 300 K, and Fe's current a polarisation of 21%, against 77% measured in a film (arXiv:2412.20531)."}, "notes": ["The mesh of phonons stands for a supercell 15 Å wide.", "The resistivity that is given without an axis is the inverse of the conductivity's mean over directions, any mean free path is a mean too, and each plasma energy a root mean square.", "Magnons and disorder of the spins are left out. They add to the resistivity and mix the two spins' currents, the more so the nearer the ordering temperature is, which isn't calculated here.", "A magnet's phonons are interpolated plainly, with no correction from the mesh for the Fermi surface, which can put λ a fifth or more off.", "These numbers are for spins that are held in order, which can itself make directions differ. If the real crystal orders only below 300 K, or not at all, then at 300 K its current isn't polarised, and any disordered moments may scatter more than the phonons do.", "It's in PBEsol since we don't run r²SCAN's linear response on magnets.", "The remaining notes are on the crystal's structure and ground state.", "r²SCAN can give a metal moments that are too large, or that the real one lacks, and can choose the wrong order."], "caution": "Some of these results are doubtful; see the notes after them.", "values": {"resistivity_300K_microohm_cm": 45, "resistivity_by_axis_300K_microohm_cm": {"a": 44, "c": 48}, "current_weighted_mean_free_path_300K_nm": 5.4, "currents_spin_polarisation_towards_the_majority_percent": 0, "largest_size_of_that_polarisation_along_any_direction_percent": 23, "carriers_by_spin": {"majority": {"plasma_energy_eV": 1.7, "states_at_fermi_level_per_eV_per_atom": 0.16, "electron_phonon_coupling_lambda": 0.22, "transport_electron_phonon_coupling": 0.22}, "minority": {"plasma_energy_eV": 2.3, "states_at_fermi_level_per_eV_per_atom": 0.38, "electron_phonon_coupling_lambda": 0.4, "transport_electron_phonon_coupling": 0.41}}}, "structure": {"cell": {"a": 5.022, "c": 8.108}, "sites": [["Ti", "4f", "1/3", "2/3", 0.0654], ["Zn", "2a", 0, 0, 0], ["Zn", "6h", 0.8287, 0.6574, 0.25]], "relaxed_in": "r²SCAN", "starting_structure": "a measured one from the Crystallography Open Database"}, "ground_state": {"method": "r²SCAN", "program": "dft", "energy_above_hull_meV_per_atom": 0, "magnetic_order": "ferromagnetic"}, "notes_on_the_results": {"notes": ["The values aren't for the structure given, but for the one to which it relaxes again in PBEsol, where its volume is 2.2% smaller. The moments within its atoms' spheres are 22% below the ground state's, and its net moment is 1.11 μB per formula unit, against the ground state's 1.38.", "The current is shared between the spins by Ziman's formula, as if only phonons scattered, and no collision flipped a spin. Its polarisation is then 0% in the mean over directions, and runs from −10% to +23% with the direction.", "Any mean free path isn't scaled to the converged plasma energies, and its convergence wasn't checked. With an eighth of the points on the mesh for the Fermi surface, the resistivity differs by up to 1%. For any spin that carries much of the current, the full mesh's density of states is within 3% of the converged one. The phonons' own mesh wasn't refined. At q = (0.5, 0, 0) and q = (0.5, 0, 0.5) in the reciprocal axes of the cell that is given, where a distortion would double the primitive cell, the phonons are merely interpolated, so an instability there could be missed."]}, "run_times": {"this_property": ["PBEsol single point, 2 runs (12 atoms, spin-polarised): 6 s (75 k-points) and 34 s (600 k-points) on 4 vCPUs (Intel Xeon).", "PBEsol relaxation (12 atoms, 320 k-points, spin-polarised, 5 steps): 8 s on 16 vCPUs (Intel Xeon).", "PBEsol DFPT electron–phonon coupling with its ground state and Boltzmann resistivity (12 atoms, 144 k-points, 18-point q-mesh, 3,888-point fine k- and q-mesh, spin-polarised): 25 min on 60 vCPUs (Intel Xeon).", "Together these used 25 vCPU-hours."]}}